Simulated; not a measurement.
{"material": "amorphous Si₃₀Ge₁₉S₃₇Te₁₄", "family": "infrared chalcogenide glasses", "design": {"base": "S", "second": "Ge", "second_percent": 19, "third": "Si", "third_percent": 30, "fourth": "Te", "fourth_percent": 14}, "nominal_atomic_percent": {"Ge": 19.0, "S": 37.0, "Si": 30.0, "Te": 14.0}, "method": "A learned potential (a NEP) cooled 6 melts of about 100 atoms (starting temperature 1200 K) at 0.7 K/ps, under 0.3 GPa, and another, PET-MAD, annealed them. r²SCAN+rVV10 then relaxed each glass's atoms and volume at 0 K. The melts were cooled under a load, which was chosen to bring six trial glasses near their measured densities. So fast a quench leaves more disorder than a real glass has, and the composition may really crystallise or unmix. VASP then calculated the cells in r²SCAN+rVV10 at one k-point, without spin. A learned potential proposes how the ions follow a strain or a field, and directions in which it slides are pinned. That can leave one cell's modulus a fifth too high. The moduli are Voigt's averages, an upper bound. Neighbours are counted within 0.4 Å of the sum of their covalent radii but not across four-membered rings, and their means are over the atoms. The mean bond length averages each kind of bond's median. The formation energy is from the elements' crystals and molecules, with no correction. The electrons' responses are plain r²SCAN's. The spectrum is of independent electrons on a finer mesh, with the empty bands raised by HSE06's shift. Tauc's line is fitted where α is 100,000 to 400,000 per cm. The index is at 1550 nm, from that spectrum alone. The index leaves out the defects' absorption, below the Tauc gap or under 0.25 eV in r²SCAN. A nearly gapless cell's index can be a fifth from the others'.", "check_against_measurements": {"summary": "Against measurements on chalcogenide films and glasses, this method's mean error, and its root-mean-square error in a change, were: density 3% low and 4% (32 cases, and 1 with no value); Young's modulus 14% low and 20% (32 cases); index 7% high and 11% (18 cases); dielectric constant κ 4% high and 24% (8 cases, and 2 with no value); Tauc gap 22% low and 29% (27 cases). Over amorphous materials of all sorts, they were 1% high and 2% for 50 bond lengths, and 1% high and 13% for 53 coordination numbers. Between like materials the Tauc gap did no better than predicting no change. There were too few cases to judge dielectric constant κ. No formation energy or thermal conductivity was compared.", "properties": {"density": {"bar": "met", "least_change_taken_as_resolved": "10%"}, "Young's modulus": {"bar": "missed, with an error in a change of 20%, against a bar of 13% and 44% for predicting no change", "least_change_taken_as_resolved": "22%"}, "refractive index": {"bar": "missed, with an error in a change of 11%, against a bar of 3.5% and 22% for predicting no change", "least_change_taken_as_resolved": "13%"}, "mean bond length": {"bar": "missed, with an error in a change of 2.7% among films, against a bar of 2% and 22% for predicting no change", "least_change_taken_as_resolved": "4%"}, "mean coordination number": {"bar": "missed, with an error in a change of 13% (15% among films), against a bar of 10% and 69% for predicting no change", "least_change_taken_as_resolved": "17%"}}, "failed": {"Tauc gap, between like materials": "an error in a change of 29%, against a bar of 9% and 24% for predicting no change"}}, "remarks": ["Tauc's line is fitted to the cells' mean r²SCAN spectrum of independent electrons, raised by that much, where α is 100,000 to 400,000 cm⁻¹."], "density_g_per_cm3": {"mean": 3.2, "standard_error": 0.037, "cells": 6}, "youngs_modulus_gpa": {"mean": 27.283, "standard_error": 1.839, "cells": 6}, "refractive_index": {"mean": 2.763, "standard_error": 0.042, "cells": 4}, "static_dielectric_constant": {"mean": 10.215, "standard_error": 0.627, "cells": 4}, "tauc_gap_ev": {"mean": 1.39, "standard_error": 0.06, "cells": 4}, "mean_coordination": {"mean": 2.97, "standard_error": 0.01, "cells": 6}, "mean_bond_length_angstrom": {"mean": 2.342, "standard_error": 0.006, "cells": 6}, "formation_energy_ev_per_atom": {"mean": -0.257, "standard_error": 0.005, "cells": 6}, "neighbours": {"Ge": {"Ge": {"number": 1.211, "median_distance_angstrom": 2.528}, "S": {"number": 0.553, "median_distance_angstrom": 2.318}, "Si": {"number": 0.877, "median_distance_angstrom": 2.429}, "Te": {"number": 0.982, "median_distance_angstrom": 2.689}}, "S": {"Ge": {"number": 0.284, "median_distance_angstrom": 2.318}, "Si": {"number": 1.761, "median_distance_angstrom": 2.145}}, "Si": {"Ge": {"number": 0.556, "median_distance_angstrom": 2.429}, "S": {"number": 2.172, "median_distance_angstrom": 2.145}, "Si": {"number": 0.811, "median_distance_angstrom": 2.37}, "Te": {"number": 0.461, "median_distance_angstrom": 2.539}}, "Te": {"Ge": {"number": 1.333, "median_distance_angstrom": 2.689}, "Si": {"number": 0.988, "median_distance_angstrom": 2.539}}}, "spectrum": {"note": "Near and below the gap it includes the defect states that so fast a quench leaves.", "photon_energy_ev": [0.4, 0.9, 1.4, 1.9, 2.4, 2.9, 3.4, 3.9, 4.4], "epsilon_2": [0.0, 0.157, 0.863, 1.465, 3.248, 5.124, 6.369, 7.666, 8.551]}, "notes_on_the_results": {"remarks": ["HSE06's highest filled and lowest empty levels at Γ, which may be a defect's, lie 0.57, 1.22, 1.43, 1.27 eV apart in the cells. It puts the six levels on each side of the gap 0.44 eV further apart, on average, than r²SCAN does.", "The cells' own indices are 2.874, 2.678, 2.757, 2.736, and those cells' mean density is 3.247 g/cm³."]}, "run_times": ["melt and quench on a learned NEP in LAMMPS, and an anneal on PET-MAD-S 1.6, 6 runs (100 atoms): 1,239 to 1,644 s each on 4 vCPUs (AMD EPYC, Intel Xeon).", "r²SCAN+rVV10 relaxation in VASP, 6 runs (100 atoms): 277 to 1,078 s each on 16 vCPUs (AMD EPYC, Intel Xeon).", "r²SCAN response to a field in VASP, 4 runs (100 atoms): 996 to 2,000 s each on 16 vCPUs (AMD EPYC, Intel Xeon).", "r²SCAN+rVV10 force constants in VASP, 4 runs (100 atoms): 442 to 683 s each on 16 vCPUs (AMD EPYC, Intel Xeon).", "r²SCAN+rVV10 elastic constants in VASP, 6 runs (100 atoms): 534 to 1,507 s each on 16 vCPUs (AMD EPYC, Intel Xeon).", "HSE06 levels in VASP, 4 runs (100 atoms): 109 to 172 s each on 16 vCPUs (AMD EPYC, Intel Xeon).", "r²SCAN optical spectrum in VASP, 4 runs (100 atoms): 328 to 408 s each on 16 vCPUs (AMD EPYC, Intel Xeon)."]}